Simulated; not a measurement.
{"formula": "Ba2Ti4O9F2", "space_group": "C2/m", "property": "Seebeck coefficient against doping and temperature", "of": {"carriers": "electrons"}, "method": {"name": "Boltzmann equation at a constant relaxation time, on HSE06's bands with spin–orbit coupling, as our own script fitted them to its levels and r²SCAN's", "program": "The DFT code and BoltzTraP2 26.3.1", "known_error": "In our only tests with gaps over 1 eV in r²SCAN, on three oxides and TiCoSb, whose gaps reach 2.2 eV, it fell short of all 14 measured coefficients, typically by a third."}, "notes": ["BoltzTraP2 interpolated the bands from 240 k-points that symmetry leaves distinct, and misses further points near the edges by about 1 meV.", "Each mass is that of one parabolic band with as many electrons and the same conductivity or Seebeck coefficient.", "While one sign of carrier conducts, the coefficient depends on how the relaxation time changes with energy, and not on its length. The second set of values has scattering in proportion to the density of states, which in doped crystals missed measurements by more, nearly always falling short, and sometimes had the wrong sign.", "The highest power factor is sought among the dopings of 10¹⁷ to 10²¹ per cm³ that give the coefficient the carriers' own sign, and leave the Fermi level within 0.5 eV of the gap.", "Doping only moves the Fermi level in the static crystal's bands, which is crude at 10²¹ per cm³. Phonon drag and polarons are left out, and whether the crystal can be so doped or so heated isn't calculated.", "The remaining notes are on the crystal's structure and ground state.", "The gap in r²SCAN is typically 20 to 30% too narrow, by our tests."], "caution": "Some of these results are doubtful; see the notes after them.", "values": {"net_doping_per_cm3": [1e+18, 1e+19, 1e+20, 1e+21], "seebeck_coefficient_microvolt_per_K": {"300 K": [-684, -485, -286, -84], "600 K": [-726, -528, -329, -124], "900 K": [-752, -553, -354, -153]}, "seebeck_coefficient_with_scattering_by_density_of_states_microvolt_per_K": {"300 K": [-695, -497, -300, -108], "600 K": [-750, -552, -353, -148], "900 K": [-766, -567, -368, -159]}, "seebeck_coefficient_by_axis_microvolt_per_K": {"best conducting": {"300 K": [-690, -492, -292, -91], "600 K": [-732, -534, -334, -129], "900 K": [-755, -557, -358, -154]}, "second": {"300 K": [-649, -450, -250, -35], "600 K": [-681, -482, -282, -73], "900 K": [-722, -524, -326, -144]}, "third": {"300 K": [-660, -461, -261, -32], "600 K": [-678, -480, -279, -56], "900 K": [-705, -507, -308, -109]}}, "conductivity_over_relaxation_time_1e18_per_ohm_m_s": {"300 K": [0.01, 0.1, 1.0, 9.5], "600 K": [0.0095, 0.095, 0.95, 9.0], "900 K": [0.009, 0.09, 0.9, 8.6]}, "conductivity_over_relaxation_time_by_axis_1e18_per_ohm_m_s": {"best conducting": {"300 K": [0.026, 0.26, 2.6, 26], "600 K": [0.025, 0.25, 2.5, 25], "900 K": [0.024, 0.24, 2.4, 24]}, "second": {"300 K": [0.0036, 0.035, 0.34, 2.2], "600 K": [0.0024, 0.024, 0.23, 1.6], "900 K": [0.0019, 0.019, 0.18, 1.4]}, "third": {"300 K": [0.0013, 0.013, 0.12, 0.89], "600 K": [0.00088, 0.0088, 0.086, 0.59], "900 K": [0.00066, 0.0066, 0.064, 0.47]}}, "fermi_level_above_the_conduction_band_bottom_eV": {"300 K": [-0.15, -0.09, -0.03, 0.06], "600 K": [-0.34, -0.22, -0.1, 0.06], "900 K": [-0.54, -0.36, -0.18, 0.04]}, "conductivity_mass_in_electron_masses": {"300 K": [2.8, 2.8, 2.8, 3.0], "600 K": [3.0, 3.0, 3.0, 3.1], "900 K": [3.1, 3.1, 3.1, 3.3]}, "seebeck_mass_in_electron_masses": {"300 K": [4.4, 4.4, 4.2, 3.0], "600 K": [3.0, 3.0, 3.0, 2.4], "900 K": [2.5, 2.5, 2.4, 2.1]}, "highest_power_factor_over_relaxation_time_1e10_W_per_m_K2_s": {"300 K": 11, "600 K": 16, "900 K": 21}, "doping_at_that_power_factor_per_cm3": {"300 K": 3e+20, "600 K": 5e+20, "900 K": 7e+20}, "seebeck_coefficient_at_that_power_factor_microvolt_per_K": {"300 K": -179, "600 K": -183, "900 K": -183}, "gap_of_these_bands_eV": 4.11}, "structure": {"cell": {"a": 14.779, "b": 3.906, "c": 10.372, "beta": 133.64}, "sites": [["Ba", "4i", 0.4267, 0, 0.1461], ["Ti", "4i", 0.1182, 0, 0.5467], ["Ti", "4i", 0.1665, 0, 0.2333], ["O", "2a", 0, 0, 0], ["O", "4i", 0.0618, 0, 0.6602], ["O", "4i", 0.1194, 0, 0.35], ["O", "4i", 0.3045, 0, 0.7565], ["O", "4i", 0.3536, 0, 0.4359], ["F", "4i", 0.2154, 0, 0.0759]], "relaxed_in": "r²SCAN", "starting_structure": "a guess, made by putting other elements into another crystal's structure, and relaxing or resizing it with learned potentials"}, "ground_state": {"method": "r²SCAN", "program": "dft", "energy_above_hull_meV_per_atom": 2, "magnetic_order": "none"}, "notes_on_the_results": {"notes": ["The bands are r²SCAN's, corrected by a fit to HSE06's own levels at 42 k-points. Near the edges the fit misses a point that is left out of it by about 2 meV, on average.", "The bands have a gap of 4.11 eV, against a gap of 2.92 eV in r²SCAN with spin–orbit coupling.", "Within 0.3 eV of their bottom, the conduction bands have minima at the zone-boundary point k = (0, 0, 0.5) (one valley) and at Γ (one valley, 0.29 eV higher). Here k is in the reciprocal axes of the conventional cell. Valleys with a barrier of under 15 meV between them count as one.", "The values without an axis are for grains of all orientations side by side. In so low a symmetry the axes are the conductivity's principal ones, which are found anew at each doping and temperature. It can conduct under 5% as well along the third as it does at best, so the coefficient there is of little use."]}, "run_times": {"this_property": ["r²SCAN+SOC single point with band energies, 5 runs (17 atoms, 48 k-points): from 9 s (bands at 12 k-points) to 30 s (bands at 100 k-points) on 16 vCPUs (AMD EPYC), summing to 1.7 min.", "Gaussian-process model of a hybrid's correction to the bands, 3 runs: 2 to 3 s each on 4 vCPUs, summing to 7 s.", "HSE06+SOC single point with band energies, 2 runs (17 atoms, 24 k-points, light settings): 1.9 min (bands at 12 k-points) and 3.1 min (bands at 18 k-points) on 16 vCPUs (AMD EPYC).", "BoltzTraP2, band interpolation and Boltzmann transport (17 atoms, 15 bands, 240 irreducible k-points): 5 s on 4 vCPUs (AMD EPYC).", "BoltzTraP2, band interpolation and search for valleys (17 atoms, 15 bands, 240 irreducible k-points): 3 s on 4 vCPUs (AMD EPYC).", "Together these used 1.8 vCPU-hours."]}}